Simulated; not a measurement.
{"formula": "BaCuAs", "space_group": "P2_13", "property": "refractive index and optical absorption", "method": {"name": "r²SCAN+rVV10 by independent particles, moved to HSE06's gap, without excitons, local fields, phonons or spin–orbit coupling", "program": "dft", "known_error": "In our tests on 54 crystals with direct gaps over 1.2 eV, it missed the refractive index measured below the gap by 3% on average, while Abbe numbers were about a quarter too high, and absorption near the edge was often only half the measured."}, "notes": ["The onsets share the error of HSE06's gap. In our tests on 80 compounds of Cu or Ag, HSE06 missed the measured gap by 0.35 eV on average, and was usually too narrow.", "Coordinates of k are in the reciprocal axes of the conventional cell."], "caution": "Some of these results are doubtful; see the notes after them.", "values": {"refractive_index_at_long_wavelengths": 3.5, "electronic_permittivity": 12.2, "refractive_index_at_589_nm": 4.04, "abbe_number": null, "onset_of_direct_absorption_at_1_per_μm_eV": 1.7, "onset_above_band_gap_eV": 0.3, "onset_of_direct_absorption_at_10_per_μm_eV": 1.72, "direct_absorption_at_589_nm_per_μm": 19, "efficiency_of_an_ideal_solar_cell_0.5_μm_thick_by_direct_absorption_percent": 22.5}, "structure": {"cell": {"a": 6.662}, "sites": [["Ba", "4a", 0.1089, 0.1089, 0.1089], ["Cu", "4a", 0.393, 0.393, 0.393], ["As", "4a", 0.8255, 0.8255, 0.8255]], "relaxed_in": "r²SCAN+rVV10", "starting_structure": "a calculated one from the Alexandria database"}, "ground_state": {"method": "r²SCAN+rVV10", "program": "dft", "energy_above_hull_meV_per_atom": 57, "magnetic_order": "none"}, "notes_on_the_results": {"notes": ["Every transition is moved up by 0.50 eV, which makes the least direct gap 1.70 eV, as in HSE06. The band gap in HSE06 is 1.39 eV, and without phonons nothing is absorbed between the two.", "The transition across r²SCAN+rVV10's least direct gap, at a point near k = (0.44, 0.06, 0), is weak: its Kane energy 2|p|²/m is 0.46 eV, as a mean over polarisations. The first transition at that point whose mean Kane energy is 1 eV or more lies 1.86 eV higher. But absorption is strong just above that gap, so the transition across the least direct gap doesn't describe the edge.", "Up to 9 eV, the mean ε₂, smoothed by 0.1 eV, has peaks of 14 at 1.9 eV, 15 at 2.9 eV and 15 at 3.7 eV.", "Light of 589 nm lies above the direct gap, so the index there is the real part of a complex one, which we haven't tested and which can change fast with the wavelength. The index doesn't rise from 656 nm to 486, where it is 4.27 and 3.64, so it has no Abbe number.", "Sunlight (AM1.5G) offers 33.1 mA/cm² above the band gap of 1.39 eV, of which a film 500 nm thick on a mirror, with no reflection at its front, absorbs 22.5 by direct transitions. With only the radiative loss of a perfect absorber with that gap, a film's efficiency would be 22.5%. With so indirect a gap a real film also absorbs with a phonon's help, as silicon does, and could be far more efficient.", "The remaining notes are on the crystal's structure and ground state.", "The crystal lies 57 meV per atom above another structure of this formula, one from the Materials Project in space group P6_3/mmc.", "At its size, the gap in r²SCAN+rVV10 is typically 20 to 40% too narrow, by our tests, and can be under half the real one."]}, "run_times": {"this_property": ["HSE06 single point with band energies, 2 runs (12 atoms, 54 k-points): 25 s (bands at 1 k-point) and 63 s (bands at 6 k-points) on 16 vCPUs (Intel Xeon).", "r²SCAN+rVV10 single point with independent-particle optics (12 atoms, 108 k-points, 163 bands, k·p interpolation between the k-points): 85 s on 4 vCPUs (Intel Xeon).", "r²SCAN+rVV10 single point with independent-particle optics (12 atoms, 108 k-points, 1 k-point for the optics, 39 empty bands): 44 s on 4 vCPUs (Intel Xeon).", "Together these used 32 vCPU-minutes."]}}